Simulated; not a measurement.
{"formula": "Hf4TiZn", "space_group": "P4/mmm", "property": "plasma frequency and Fermi velocity", "method": {"name": "r²SCAN", "program": "The DFT code and BoltzTraP2 26.3.1", "known_error": "In our tests on 28 metals, its plasma frequencies missed the measured ones by 13% in the median and were mostly too high, most of all in the magnets Fe and FeSn, at 1.7 and 2.6 times the measured."}, "notes": ["BoltzTraP2 interpolated the bands from 216 irreducible k-points. The sums over the Fermi surface are at 300 K, without spin–orbit coupling. The plasma frequency is Drude's, unscreened. All electrons are taken to have one mean free path λ, which isn't calculated. Correlations that make electrons heavier are left out.", "These are the figures of the magnetic order that is given, and can change much with that order.", "The remaining notes are on the crystal's structure and ground state.", "r²SCAN can give a metal moments that are too large, or that the real one lacks, and can choose the wrong order."], "values": {"plasma_frequency_eV": 3.09, "rms_fermi_velocity_1e5_m_per_s": 3.01, "resistivity_times_mean_free_path_1e-16_ohm_m2": 17.0, "lowest_plasma_frequency_eV": 2.67, "highest_plasma_frequency_eV": 3.28, "resistivity_times_mean_free_path_along_best_axis_1e-16_ohm_m2": 14.7, "resistivity_times_mean_free_path_along_worst_axis_1e-16_ohm_m2": 24.5}, "structure": {"cell": {"a": 3.211, "c": 11.82}, "sites": [["Hf", "2g", 0, 0, 0.3491], ["Hf", "2h", 0.5, 0.5, 0.1712], ["Ti", "1a", 0, 0, 0], ["Zn", "1d", 0.5, 0.5, 0.5]], "relaxed_in": "r²SCAN", "starting_structure": "a calculated one from the Alexandria database"}, "ground_state": {"method": "r²SCAN", "program": "dft", "energy_above_hull_meV_per_atom": 52, "magnetic_order": "antiferromagnetic"}, "notes_on_the_results": {"notes": ["The plasma frequency is 3.28 eV in the ab plane and 2.67 along c, with a root mean square of 3.09. On their own k-mesh, these sums have 0.82 states per eV and atom at the Fermi level.", "The resistivity times λ is 14.7 × 10⁻¹⁶ Ω m² in the ab plane and 24.5 along c, with a harmonic mean of 17.0."]}, "run_times": {"this_property": ["r²SCAN single point with band energies, 5 runs (12 atoms, 512 k-points, spin-polarised): from 28 s (bands at 42 k-points) to 1.7 min (bands at 320 k-points) on 16 vCPUs, summing to 5.8 min.", "BoltzTraP2, band interpolation and Boltzmann transport, 3 runs (12 atoms, 28 bands): from 6 s (93 irreducible k-points) to 7 s (216 irreducible k-points) on 4 vCPUs (AMD EPYC), summing to 20 s.", "Together these used 94 vCPU-minutes."]}}